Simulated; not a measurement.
{"series": "MoH2Cp2* → MoH2(cyclo[CCHCHCHCH])(Cp)* + H* (Cp is cyclopentadienyl, C5H5) on Mo(110)", "what_changes": "the layer that covers the face", "about": "These values are gathered from the members' own records, and the series may have further members that aren't given here. A pair of members is compared in the methods that have both. The methods disagree on it if two put it in opposite orders, each by more than any stated margin, and it's otherwise too close to tell if one is within that margin. Signs are counted likewise. A percentage is null where the mean size is within the margin. Agreement between methods doesn't show that they're right.", "quantities": [{"quantity": "the top above the free molecule, in eV", "methods_and_checks": ["Plane-wave PAW DFT. rev-vdW-DF2 made the structures and vibrations, from starts that learned potentials proposed, and r²SCAN+rVV10, optB88-vdW and RPBE are single points on those structures. optB88-vdW is close kin to rev-vdW-DF2, so their agreement shows little. RPBE has no dispersion, so it binds large fragments too weakly, to the slab and to each other. A star marks what is adsorbed. Energies are electronic, with no zero-point energy unless they say so. PET-MAD ran with D3 dispersion. A covered cell keeps its whole layer, and no barrier to getting through that is counted. Against 15 barriers of small molecules on Ru, Rh, Ir and NiAl, derived from measurements (three are those of functionals that match molecular beams, one of them RPBE), the mean absolute error was 0.41 eV (46% of the mean size) in rev-vdW-DF2, 0.50 (55%) in r²SCAN+rVV10, 0.35 (39%) in optB88-vdW and 0.16 (18%) in RPBE. On average rev-vdW-DF2 put the 7 from the gas 0.56 eV (77%) too low, the 5 splittings on the surface 0.29 eV (31%) too low and the 3 recombinations 0.28 eV (22%) too high. In rev-vdW-DF2, 29 differences between them of over 0.2 eV (0.87 on average) were 58% off, and 86% had the right sign. So rev-vdW-DF2 missed our pass mark (0.2 eV and 25%, with differences under 50% off and 85% right in sign). RPBE met it. Trends between faces are barely tested. No measured case had a halogen, a precursor or a large ligand, or was on Mo or a silicide. That check is of clean faces. Among spectators only two values were checked, water's binding among O on Ru and CO's barrier to burning among O on Rh (with 0.44 of a layer, against the measured 0.5), and the mean absolute error was 0.18 eV (20% of the mean size) in rev-vdW-DF2, 0.33 (37%) in r²SCAN+rVV10, 0.18 (21%) in optB88-vdW and 0.27 (30%) in RPBE. These are too few for a pass."], "members": [{"member": "none", "rev-vdW-DF2": -3.67, "r²SCAN+rVV10": -4.05, "optB88-vdW": -3.4, "RPBE": -1.33}, {"member": "(Cp)*, 2 in the cell, or 1.1 a nm² (Cp is cyclopentadienyl, C5H5)", "note": "Its own record lists doubts.", "rev-vdW-DF2": -3.36, "r²SCAN+rVV10": -3.73, "optB88-vdW": -3.12, "RPBE": -0.88}, {"member": "(Cp)*, 3 in the cell, or 1.7 a nm² (Cp is cyclopentadienyl, C5H5)", "note": "Its own record lists doubts.", "rev-vdW-DF2": -3.21, "r²SCAN+rVV10": -3.61, "optB88-vdW": -2.99, "RPBE": -0.32}, {"member": "H*, 8 in the cell, or 4.6 a nm²", "note": "Its own record lists doubts.", "rev-vdW-DF2": -3.56, "r²SCAN+rVV10": -3.96, "optB88-vdW": -3.28, "RPBE": -1.19}, {"member": "NH*, 8 in the cell, or 4.6 a nm²", "note": "Its own record lists doubts.", "rev-vdW-DF2": -2.74, "r²SCAN+rVV10": -3.01, "optB88-vdW": -2.5, "RPBE": -0.32}, {"member": "O*, 12 in the cell, or 6.8 a nm²", "note": "Its own record lists doubts.", "rev-vdW-DF2": -2.69, "r²SCAN+rVV10": -3.07, "optB88-vdW": -2.39, "RPBE": -0.11}, {"member": "CO*, 18 in the cell, or 10.3 a nm²", "note": "Its own record lists doubts.", "rev-vdW-DF2": -1.02, "r²SCAN+rVV10": -1.6, "optB88-vdW": -0.72, "RPBE": 3.14}, {"member": "H*, 20 in the cell, or 11.4 a nm²", "note": "Its own record lists doubts.", "rev-vdW-DF2": -2.41, "r²SCAN+rVV10": -2.75, "optB88-vdW": -2.2, "RPBE": -0.2}, {"member": "NH*, 20 in the cell, or 11.4 a nm²", "note": "Its own record lists doubts. ", "rev-vdW-DF2": 0.75, "r²SCAN+rVV10": 0.57, "optB88-vdW": 0.73, "RPBE": 3.23}, {"member": "O*, 20 in the cell, or 11.4 a nm²", "note": "Its own record lists doubts. ", "r²SCAN+rVV10": -1.69, "optB88-vdW": -1.18, "RPBE": 1.07}]}]}